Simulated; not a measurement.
{"formula": "HfTaO3N", "space_group": "P2_1", "property": "electric field gradients and quadrupole couplings", "method": {"name": "r²SCAN", "program": "dft", "known_error": "In our tests on 74 crystals, 83 quadrupole couplings of various elements lay typically 10% from the measured ones, and within 25% four times in five, though small ones can be far off."}, "notes": ["The gradients are for atoms at rest. Vzz is the tensor's principal value of largest size. A coupling is the size of eQVzz/h, for the isotope's tabulated quadrupole moment Q (Stone, IAEA, INDC(NDS)-0833, 2021). A site's number counts its element's sites in the structure's order.", "Spin–orbit coupling is left out, which can move the gradients at and beside Hf and Ta. In our tests it moved some heavy elements' by next to nothing, and Bi's in Bi₂Se₃ by over half.", "The remaining notes are on the crystal's structure and ground state.", "In a wide-gap oxide of Ti, V, Nb, Ta, Mo or W, the gap in r²SCAN is typically 0 to 15% below the measured edge of absorption, by our tests."], "caution": "Some of these results are doubtful; see the notes after them.", "values": {"sites": {"Hf": {"Vzz_1e21_V_per_m2": -14.4, "asymmetry": 0.91, "isotope": "177Hf", "quadrupole_coupling_size_MHz": 1175, "highest_NQR_line_MHz": 229}, "Ta": {"Vzz_1e21_V_per_m2": -24.4, "asymmetry": 0.6, "isotope": "181Ta", "quadrupole_coupling_size_MHz": 1872, "highest_NQR_line_MHz": 386}, "O1": {"Vzz_1e21_V_per_m2": -2.08, "asymmetry": 0.83, "isotope": "17O", "quadrupole_coupling_size_MHz": 1.29, "highest_NQR_line_MHz": 0.351}, "O2": {"Vzz_1e21_V_per_m2": 2.07, "asymmetry": 0.73, "isotope": "17O", "quadrupole_coupling_size_MHz": 1.28, "highest_NQR_line_MHz": 0.355}, "O3": {"Vzz_1e21_V_per_m2": 3.64, "asymmetry": 0.32, "isotope": "17O", "quadrupole_coupling_size_MHz": 2.25, "highest_NQR_line_MHz": 0.663}, "N": {"Vzz_1e21_V_per_m2": -1.35, "asymmetry": 0.98, "isotope": "14N", "quadrupole_coupling_size_MHz": 0.665, "highest_NQR_line_MHz": 0.662}}}, "structure": {"cell": {"a": 5.043, "b": 5.09, "c": 5.278, "beta": 99.14}, "sites": [["Hf", "2a", 0.2181, 0, 0.0359], ["Ta", "2a", 0.2123, 0.5919, 0.5368], ["O", "2a", 0.0537, 0.292, 0.7713], ["O", "2a", 0.4258, 0.6969, 0.8948], ["O", "2a", 0.4415, 0.844, 0.3979], ["N", "2a", 0.0519, 0.3045, 0.2906]], "relaxed_in": "r²SCAN", "starting_structure": "a calculated one from the Materials Project"}, "ground_state": {"method": "r²SCAN", "program": "dft", "energy_above_hull_meV_per_atom": 52, "magnetic_order": "none"}, "notes_on_the_results": {"notes": ["By Löwdin's projections, N's p orbital along the axis of Vzz holds 1.46 electrons, and the two across it 1.42 each on average. These counts move charge from anions to cations, so they compare only between sites with like neighbours, and to about 0.03 electron. In our tests an imbalance of under 0.2 electron followed the gradient poorly.", "Where the asymmetry is near 1, Vzz's sign and axis say little."]}, "run_times": {"this_property": ["r²SCAN single point with electric field gradients (12 atoms, 280 k-points): 31 s on 4 vCPUs (AMD EPYC).", "r²SCAN single point (12 atoms, 280 k-points): 45 s on 4 vCPUs (AMD EPYC).", "Together these used 5.1 vCPU-minutes."]}}